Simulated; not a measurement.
{"formula": "Rh2MnGe", "space_group": "Fm-3m", "property": "magnetocrystalline anisotropy and orbital moments", "method": {"name": "r²SCAN with spin–orbit coupling, by second variation with a local stand-in for r²SCAN's exchange–correlation kernel in the spins' response", "program": "dft", "known_error": "We haven't tested its orbital moments against measurements."}, "notes": ["Orbital moments are means over a site's atoms, within atomic spheres, in second variation, and positive where parallel to the atom's spin.", "The finest k-mesh has 729 points, with 43 empty bands and a smearing of 0.1 eV.", "The remaining notes are on the crystal's structure and ground state.", "r²SCAN can give a metal moments that are too large, or that the real one lacks, and can choose the wrong order."], "values": {"anisotropy_constant_MJ_per_m3": null, "spin_magnetisation_T": 1.06, "orbital_moments_μB": {"spins along a": {"Rh": 0.013, "Mn": 0.016}}}, "measured": ["Measured: saturation moment per atom 1.155 μB (saturation magnetisation).", "Measured: saturation moment per atom 1.07 μB (L2_1).", "Measured: saturation moment per atom 1.07 μB (L21, spontaneous magnetisation at 4.2 or 5 K)."], "structure": {"cell": {"a": 6.036}, "sites": [["Rh", "8c", 0.25, 0.25, 0.25], ["Mn", "4a", 0, 0, 0], ["Ge", "4b", 0.5, 0.5, 0.5]], "relaxed_in": "r²SCAN", "starting_structure": "a calculated one from the Alexandria database"}, "ground_state": {"method": "r²SCAN", "program": "dft", "energy_above_hull_meV_per_atom": 0, "magnetic_order": "ferromagnetic"}, "notes_on_the_results": {"notes": ["Spin–orbit coupling is added to the collinear state by second variation. In r²SCAN the spin moments within atomic spheres are Rh 0.55, Mn 3.86 μB.", "The crystal and its order are cubic, so to second order in the coupling no direction is favoured. The fourth-order constant that is left isn't calculated. In a metal it is usually some hundredths of a MJ/m³, but can be much more where an atom has a large orbital moment.", "The remaining notes are on the crystal's structure and ground state.", "The crystal's relaxation began in space group I4/mmm with 4 atoms in the primitive cell, and ended within 0.03 Å of the higher symmetry of space group Fm-3m."]}, "run_times": {"this_property": ["r²SCAN single point with force-theorem magnetic anisotropy (4 atoms, 9×9×9 k-mesh, spin-polarised): 28 s on 4 vCPUs (Intel Xeon)."]}}